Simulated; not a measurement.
{"material": "A free film of monoclinic (P2₁/c) HfO2 with (001) faces, 6 layers of cations thick, with its lattice free, bare", "series": ["A free film of monoclinic (P2₁/c) HfO2 with (001) faces, 6 layers of cations thick, bare. What changes is the strain.", "A free film of a compound in the phase monoclinic (P2₁/c) with (001) faces, 6 layers of cations thick, with its lattice free, bare. What changes is the compound.", "A free film of monoclinic (P2₁/c) HfO2 with (001) faces, with its lattice free, bare. What changes is the thickness.", "A free film of HfO2 with faces that come from the fluorite cube's {100}, 6 layers of cations thick, with its lattice free, bare. What changes is the phase and its face."], "method": "Plane-wave PAW DFT in VASP 6.6.1, with static nuclei and a 600 eV cutoff, on a neutral periodic film of Hf12O24 with 14 Å of vacuum and a dipole correction. It was cut from the crystal's r²SCAN+rVV10 structure (indexed on a cell of 5.087, 5.183 and 5.249 Å at 90.0°, 99.3° and 90.0°), with a face of 5.087 × 5.183 Å at 90.0°. Energies are on a 2×2 k-mesh that is shifted off Γ. Levels are on a 2×2 one with Γ, which can miss a band's edge, and so are HSE06's energies, as differences from r²SCAN+rVV10's. One-shot HSE06 is HSE06's energy and levels on r²SCAN+rVV10's orbitals, without self-consistency. There is no vibrational energy, substrate or electrode. It began as the film that was found at that lattice with the help of the learned potential PET-MAD, whose search is in its own record, and r²SCAN+rVV10 then relaxed its atoms and its face's cell, with steps from PET-MAD. Areas are those before that, and its bonds are compared with the crystal's with that strain undone. Every atom was free, with no symmetry. The other functionals' values are single points on that structure and on its crystal's. By our own marks, a film keeps its phase if at most a twentieth of its middle layers' bonds break, as few are new, and as vectors they lie within 0.42 Å of the crystal's on average. A bond that moves by over 1.2 Å counts as broken.", "known_errors": ["r²SCAN+rVV10's bare surface energies, as means over Wulff shapes, against 17 measured on oxides, nearly all by calorimetry on powders: 28% off on average (our mark is 25%), and 7 are too large in size; the changes between them are 79% off (mark 50%), and 37 of 49 go the right way. This missed our marks. The measurements disagree too: monoclinic ZrO2 has 3.45 J/m² by its heat of solution (Radha et al., 2009), and 1.93 by that of adsorbing water (Drazin and Castro, 2015).", "r²SCAN+rVV10's shifts of the outer atoms, against 18 from diffraction on TiO2, Al2O3, MgO and ZnO: 64% off on average (our mark is 40%), and 12 are too large in size; 16 of 18 have the right sign. This missed our marks.", "The crystals' ionisation energies in HSE06, one-shot or self-consistent, against 9 from photoemission on oxides and GaN: 7% off on average (our mark is 10%), and 3 are too large in size; the changes between them are 71% off (mark 50%), and 24 of 27 go the right way. This missed our marks.", "A search with twice the effort, from another seed, found a lower form, by over 0.02 J/m², in 0 of 40 bare films that keep their phase. The largest gain was 0.00 J/m², or 0% of their mean surface energy.", "The records give the forms so found, but a film with no such start may have missed as much.", "In PBEsol, Quantum ESPRESSO's energies for each area differ from VASP's by 1.1% on average, in 82 of our bare films.", "On average over the 348 of our bare HfO2 films that had both, one-shot HSE06 differs from self-consistent HSE06 by 0.3% in the energy for each area, +0.05 eV (+0.6%) in the ionisation energy and +0.13 eV (+2.5%) in the gap.", "Another code, our DFT code, with its own PAW files, puts the polar, antipolar and tetragonal crystals' r²SCAN+rVV10 energies over the monoclinic's within 2.1 meV per cation of VASP's, and within 3.5%."], "thickness_at_the_crystal's_density_nm": 1.55, "r²SCAN+rVV10_phase": "Of the 42 bonds that its middle has as cut, it has broken 0, and it has made 0 new. As vectors they lie 0.24 Å from the crystal's. The coordination there is 6.4. So it keeps its phase.", "energies": {"about": "The film's energy over that of its crystal, for the area of its two faces, so it's their mean.", "surface_energy_J_per_m2": {"r²SCAN+rVV10": 1.819, "r²SCAN": 1.571, "PBEsol": 1.509, "LDA": 1.757, "one-shot HSE06": 1.401, "HSE06": 1.397, "spread_as_percent_of_the_main_value": 23}, "the_compound's_usual_phase": "monoclinic (P2₁/c)", "the_film's_energy_over_that_phase's_crystal_meV_per_cation": {"r²SCAN+rVV10": 498.9, "r²SCAN": 430.8, "PBEsol": 413.7, "LDA": 481.8, "one-shot HSE06": 384.3, "HSE06": 383.2}}, "r²SCAN+rVV10_stress": {"principal_strains_percent": [1.98, -4.35], "energy_gained_by_freeing_the_lattice_meV_per_cation": 58.6}, "levels_eV": {"the_top's_vacuum_over_the_bottom's": {"r²SCAN+rVV10": 0.0, "r²SCAN": 0.0, "PBEsol": 0.0, "LDA": 0.0, "HSE06": 0.0}, "about_the_edges": "Against the vacuum beside each face. The film's own edges are its last filled and first empty levels, wherever in the film they lie. The crystal's edges are those of the bulk, placed by the mean potential at the middle layers' cations, so they leave out surface states and confinement.", "the_film's_own_edges": {"r²SCAN+rVV10": {"top": {"ionisation_energy": 7.91, "electron_affinity": 3.31}, "bottom": {"ionisation_energy": 7.91, "electron_affinity": 3.31}, "gap": 4.6}, "one-shot HSE06": {"top": {"ionisation_energy": 8.69, "electron_affinity": 2.84}, "bottom": {"ionisation_energy": 8.69, "electron_affinity": 2.84}, "gap": 5.85}, "HSE06": {"top": {"ionisation_energy": 8.65, "electron_affinity": 2.92}, "bottom": {"ionisation_energy": 8.65, "electron_affinity": 2.92}, "gap": 5.73}}, "the_crystal's_edges": {"r²SCAN+rVV10": {"top": {"ionisation_energy": 8.05, "electron_affinity": 3.49}, "bottom": {"ionisation_energy": 8.05, "electron_affinity": 3.5}, "gap": 4.55}, "one-shot HSE06": {"top": {"ionisation_energy": 8.79, "electron_affinity": 3.03}, "bottom": {"ionisation_energy": 8.79, "electron_affinity": 3.03}, "gap": 5.76}, "HSE06": {"top": {"ionisation_energy": 8.79, "electron_affinity": 3.13}, "bottom": {"ionisation_energy": 8.79, "electron_affinity": 3.13}, "gap": 5.66}}}, "r²SCAN+rVV10_structure": {"about": "Coordinations are Hoppe's effective ones, with their weighted bond lengths. An anion's charge is Bader's, with its hydrogens'. A face's anions are those down to 1.2 Å under its outer layer of cations.", "space_group_within_0.05_A": "P-1", "its_cut_leaves_two_like_faces": true, "the_crystal": {"coordination": 6.8, "bond_A": 2.125, "bader_charge_e": 2.65, "anions": ["4 O on 3 cations at 2.08 Å, -1.30 e", "4 O on 4 cations at 2.19 Å, -1.35 e"]}, "layers_of_cations_from_the_top": {"coordination": [4.9, 6.2, 6.4, 6.4, 6.2, 4.9], "bond_A": [2.045, 2.103, 2.107, 2.107, 2.103, 2.045], "bader_charge_e": [2.59, 2.65, 2.65, 2.65, 2.65, 2.59]}, "spacings_between_them_A": [2.597, 2.704, 2.616, 2.704, 2.597], "their_changes_from_the_crystal's_percent": [0.3, 4.4, 1.0, 4.4, 0.3], "each_face's_anions_and_any_foreign_ones_inside": {"top": ["2 O on 2 cations at 1.99 Å, -1.25 e", "1 O on 3 cations at 2.06 Å, -1.30 e", "1 O on 4 cations at 2.21 Å, -1.37 e"], "bottom": ["2 O on 2 cations at 1.99 Å, -1.25 e", "1 O on 3 cations at 2.06 Å, -1.30 e", "1 O on 4 cations at 2.21 Å, -1.37 e"]}, "cell_A": [[5.075, -0.154, 0.0], [-0.157, 5.073, 0.0], [0.0, 0.0, 29.3]], "fractional_positions": {"O": "0.3927 0.7287 0.7614; 0.9247 0.2188 0.7549; 0.8834 0.7213 0.7025; 0.4583 0.2593 0.6921; 0.4081 0.7632 0.6719; 0.9899 0.2916 0.6608; 0.9354 0.7907 0.6113; 0.5494 0.2485 0.5977; 0.4602 0.7441 0.5841; 0.0740 0.2068 0.5701; 0.0150 0.7043 0.5226; 0.6181 0.2469 0.5069; 0.5479 0.7530 0.4931; 0.1509 0.2956 0.4774; 0.0921 0.7930 0.4299; 0.7058 0.2558 0.4159; 0.6167 0.7513 0.4023; 0.2307 0.2091 0.3887; 0.1763 0.7082 0.3392; 0.7580 0.2366 0.3281; 0.7079 0.7405 0.3079; 0.2827 0.2785 0.2975; 0.2415 0.7811 0.2451; 0.7735 0.2711 0.2386", "Hf": "0.6402 0.9713 0.7285; 0.1620 0.4797 0.7226; 0.6897 0.5350 0.6430; 0.2376 0.0413 0.6308; 0.7643 0.9583 0.5514; 0.3196 0.4619 0.5379; 0.8464 0.5380 0.4621; 0.4017 0.0416 0.4486; 0.9285 0.9585 0.3692; 0.4764 0.4648 0.3570; 0.0042 0.5201 0.2774; 0.5260 0.0286 0.2715"}}, "run_times": ["a crystal's r²SCAN+rVV10 relaxation in VASP, with steps from PET-MAD, 3 runs (12 to 24 atoms): 415 to 482 s each on 16 vCPUs (AMD EPYC).", "a search of the faces with the learned potential PET-MAD, 2 runs (36 atoms): 132 to 230 s each on 16 vCPUs (AMD EPYC, Intel Xeon).", "a film's r²SCAN+rVV10 relaxation in VASP, with steps from PET-MAD, 2 runs (36 atoms): 607 to 1,488 s each on 16 vCPUs (AMD EPYC).", "relaxations with the learned potential PET-MAD (36 atoms): 30 s on 8 vCPUs (AMD EPYC).", "a film's single points in VASP, in r²SCAN+rVV10, r²SCAN, PBEsol and the LDA, with Bader's charges by critic2 (36 atoms): 679 s on 16 vCPUs (AMD EPYC).", "a film's one-shot HSE06 single point in VASP, after one in r²SCAN+rVV10 (36 atoms): 298 s on 16 vCPUs (AMD EPYC).", "a film's HSE06 single point in VASP, after one in r²SCAN+rVV10 (36 atoms): 4,782 s on 32 vCPUs (Intel Xeon).", "a crystal's single points in VASP, in r²SCAN+rVV10, r²SCAN, PBEsol and the LDA, with Bader's charges by critic2 (12 atoms): 188 s on 8 vCPUs (AMD EPYC).", "a crystal's one-shot HSE06 single point in VASP, after one in r²SCAN+rVV10, 2 runs (12 atoms): 135 to 137 s each on 8 vCPUs (AMD EPYC).", "a crystal's HSE06 single point in VASP, after one in r²SCAN+rVV10 (12 atoms): 495 s on 16 vCPUs (AMD EPYC).", "a crystal's single points in VASP, in r²SCAN+rVV10, r²SCAN, PBEsol and the LDA, with Bader's charges by critic2 (12 atoms): 176 s on 16 vCPUs (AMD EPYC).", "a crystal's HSE06 single point in VASP, after one in r²SCAN+rVV10 (12 atoms): 583 s on 32 vCPUs (AMD EPYC).", "a crystal's r²SCAN+rVV10 relaxation in VASP, with steps from PET-MAD, 6 runs (12 atoms): 264 to 519 s each on 8 vCPUs (AMD EPYC)."]}